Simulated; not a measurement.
{"formula": "BaCrO4", "space_group": "Pnma", "property": "each d shell's own U and V, and the gap and moments with them", "method": {"name": "linear response for U and V, starting from the crystal as relaxed in r²SCAN", "program": "dft", "settings": {"element": "Cr"}, "run_in": "PBEsol+U+V", "as_run": ["The DFT code calculated U and V by linear response in PBEsol, without spin and with no atom moved, and repeated that until they were self-consistent."], "by_quantity": ["band gap: PBEsol with its own U and V"], "in_general": "U, the repulsion within a d shell, and V, that with the ligands' p shells, come from their occupations' response to shifted levels, self-consistently in PBEsol, on the ground state's structure and magnetic order. A U belongs to its functional and orbitals, here the 2+ ions'. Gaps missed measured ones by 0.7 eV on average. A 3d oxide's valence top can be falsely O p, as in LiCoO₂. The DFT code calculates the states, their responses and each U and V. Our own scripts take means, gaps and orbitals' shares from its outputs, and the middle of any V that it gives only as a range.", "caveats": ["U and V are calculated, but the orbitals on which they act were chosen here partly for giving gaps nearer to some measured ones, perhaps including this crystal's."]}, "notes": ["The DFT code calculated U and V by linear response in PBEsol, without spin and with no atom moved, and repeated that until they were self-consistent."], "values": {"mean_U_by_linear_response_in_eV": 6.49, "mean_V_to_the_ligands_by_linear_response_in_eV": 1.8, "band_gap_by_PBEsol+U+V_in_eV": 4.01, "largest_moment_of_an_atom_by_PBEsol+U+V_in_μB": 0, "d_share_of_the_valence-band_top_by_PBEsol+U+V_in_%": 0}, "structure": {"cell": {"a": 9.102, "b": 5.534, "c": 7.337}, "sites": [["Ba", "4c", 0.1836, 0.25, 0.1556], ["Cr", "4c", 0.058, 0.25, 0.6939], ["O", "4c", 0.1822, 0.25, 0.5334], ["O", "4c", 0.3907, 0.25, 0.8856], ["O", "8d", 0.0816, 0.0091, 0.8222]], "relaxed_in": "r²SCAN", "starting_structure": "a calculated one from the Materials Project"}, "notes_on_the_results": {"notes": ["U: Cr 6.49 eV. V: Cr–O 1.74 to 1.77 eV at 1.63 Å and 1.85 eV at 1.65 Å.", "Raising the d levels of one Cr atom drives electrons out of its shell at 0.507 per eV with the potential held, and at 0.116 once the other electrons have responded. U is roughly the difference of those two rates' reciprocals.", "Occupations of the natural d orbitals, out of 1: Cr, 4.17 electrons, 0.44 × 3, 0.38 × 2 of each spin.", "Band gap: U and V give 4.01 eV, the same U alone gives 3.12 eV, and plain PBEsol gives 2.92 eV.", "Within 0.3 eV of the k-mesh's band edges, the valence band is 98% O p, and the conduction band 61% Cr d and 33% O p. Here d is counted on the 2+ ions' orbitals."]}, "run_times": {"this_calculation": ["PBEsol+U+V self-consistent Hubbard parameters by DFPT with ground states and bands (24 atoms, 2×2×2 k-mesh, 8-point q-mesh): 6.8 min on 16 vCPUs (AMD EPYC)."]}}